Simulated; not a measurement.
{"formula": "USi2", "space_group": "I4_1/amd", "property": "relaxed structure and ground state", "method": {"name": "r²SCANh", "program": "dft", "in_general": "The crystal is relaxed with density functional theory in a plane-wave PAW code, using r²SCANh, a hybrid of r²SCAN with a tenth of exact exchange, with spin. DFT starts from a learned potential's guess (PET-MAD or PET-OMat) where that lies near the starting structure, and from the starting structure too where the guess goes far. A few collinear magnetic orders are tried wherever a moment survives, and the relaxation keeps the starting symmetry unless such an order lowers it. All this is at 0 K, for perfectly ordered crystals, without zero-point energy, spin–orbit coupling, a Hubbard U or long-range dispersion forces. Here r²SCAN relaxes each crystal first and searches its magnetic orders. r²SCANh then relaxes it again on a coarser k-mesh, and its energy is corrected to the usual mesh by the change that r²SCAN shows between the two. That leaves an error of about 2 meV per atom in an insulator, and up to 20 in a metal. Where both functionals give a crystal no moments and a gap of over 0.15 eV, and r²SCAN shows that the coarser mesh displaces its structure, that is corrected in the same way.", "caveats": ["Elemental U has several states of the f electrons in r²SCANh, and we haven't checked that the lowest is found. So a formation energy is less sure than usual.", "The moments on uranium are the spins alone, without the orbital moment, which opposes the spin and is usually as large or larger. The real moments on uranium, and their order, may be quite different, and in many such metals they vanish.", "Real samples usually lack some of their Si. This is the ideal structure, with none missing."]}, "notes": ["The moments on uranium are the spins alone, without the orbital moment, which opposes the spin and is usually as large or larger. The real moments on uranium, and their order, may be quite different, and in many such metals they vanish.", "Uranium has no stable isotope, so this crystal is radioactive.", "r²SCANh began from r²SCAN's result, and ran on a coarser k-mesh. Its energy is corrected to the usual mesh by the change that r²SCAN shows between the two, which in a metal leaves it uncertain by 5 to 20 meV per atom.", "Elemental U has several states of the f electrons in r²SCANh, and we haven't checked that the lowest is found. So a formation energy is less sure than usual."], "caution": "Some of these results are doubtful; see the notes after them.", "structure": {"origin_choice": 2, "cell": {"a": 3.949, "c": 14.594}, "sites": [["U", "4a", 0, 0.75, 0.125], ["Si", "8e", 0, 0.25, 0.2932]], "relaxed_in": "r²SCANh", "starting_structure": "a calculated one from the Materials Project", "before_relaxation": {"left_out_as_compressed": true, "compared_with": "the relaxed cell, which is over 3% larger"}}, "values": {"volume_Å3_per_atom": 18.97, "density_g_per_cm3": 8.59, "formation_energy_eV_per_atom": -0.561, "band_gap_eV": 0.0, "magnetic_order": "antiferromagnetic", "net_spin_moment_μB_per_formula_unit": 0.0, "largest_atomic_spin_moment_μB": 2.33}, "notes_on_the_results": {"notes": ["Relaxed USi₂: space group I4_1/amd, 6 atoms in the primitive cell, 18.97 Å³ per atom, 8.59 g/cm³", "Neighbours: U has 12 Si (8 at 3.04 and 4 at 3.15 Å). Si has 3 Si (2 at 2.34 and 1 at 2.39 Å) and 6 U (4 at 3.04 and 2 at 3.15 Å). The shortest U–U distance is 3.95 Å.", "Formation energy: −0.561 eV per atom, from α-U (space group Cmcm) and Si (space group Fd-3m).", "Magnetism: antiferromagnetic, with no net moment. Spins are opposed in half of the U–U pairs at 3.95 Å and in 1/4 at 4.15 Å. The spins form (112) layers 2.6 Å apart, two up and two down. The moments within atomic spheres, whose radii are about 0.4 of each atom's shortest bond and so grow with it, are U ±2.33 μB. This order is the lowest that a search in r²SCAN found from eight collinear starts. In r²SCAN itself, the best order with opposed spins lies 2.0 meV per U below parallel spins.", "A second start, with a U on the open shells, didn't converge in at least one of the states that were compared. So a lower state may have been missed, which can lie 0.2 eV per atom below this one.", "This order strains the crystal by up to 1.3% and shifts atoms by up to 0.01 Å, which is averaged out in the structure above.", "r²SCAN had relaxed the crystal to 18.70 Å³ per atom.", "Band gap (r²SCANh): none, so it is a metal."]}, "run_times": {"this_calculation": ["r²SCAN single point, 8 runs (6 atoms): from 6 s (400 k-points, light settings) to 37 s (800 k-points, spin-polarised) on 4 vCPUs (AMD EPYC), summing to 2.5 min.", "r²SCAN single point, 15 runs (spin-polarised): from 20 s (12 atoms, 288 k-points, light settings) to 5.5 min (24 atoms, 288 k-points) on 16 vCPUs, summing to 38 min.", "r²SCAN relaxation, 5 runs (spin-polarised): from 28 s (6 atoms, 400 k-points, 6 steps) to 6.2 min (24 atoms, 96 k-points, 8 steps) on 16 vCPUs (AMD EPYC), summing to 17 min.", "r²SCANh single point, 3 runs (24 atoms, 64 k-points, spin-polarised): 15 to 42 min each on 32 vCPUs (AMD EPYC), summing to 87 min.", "PBEsol+U single point, with its SCF unconverged (24 atoms, 9 k-points, spin-polarised): 4.5 min on 4 vCPUs (AMD EPYC).", "PBEsol+U single point, 4 runs (24 atoms, 9 k-points, spin-polarised): 20 s to 5.8 min each on 4 vCPUs (AMD EPYC), summing to 7.8 min.", "PBEsol+U single point (24 atoms, 9 k-points, spin-polarised): 4.0 min on 16 vCPUs (AMD EPYC).", "PBEsol+U search for the lowest filling of the orbitals, 2 runs (24 atoms, 9 k-points, spin-polarised, light settings): 2.6 to 7.0 min each on 4 vCPUs (AMD EPYC).", "r²SCANh single point, with its SCF unconverged, 2 runs (24 atoms, 64 k-points, spin-polarised): 7.9 to 14 min each on 32 vCPUs (AMD EPYC).", "r²SCANh relaxation, 2 runs (24 atoms, 64 k-points, spin-polarised): 45 min (6 steps) and 2.2 h (5 steps) on 32 vCPUs (AMD EPYC).", "Together these used 170 vCPU-hours."]}}